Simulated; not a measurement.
{"formula": "Ba6Te2Se3S", "space_group": "C2/m", "property": "band gap under pressure", "method": {"name": "r²SCAN+rVV10, from cells of slightly less and more volume with the shape and atoms relaxed, at 0 K", "program": "dft", "known_error": "In our tests of r²SCAN on nine mostly stiff crystals without moments, the gap's dE/d ln V was on average 1.0 eV from the measured one and its dE/dP 7 meV per GPa, though a soft crystal's error per GPa can be many times that."}, "notes": ["The slopes leave out spin–orbit coupling, which can change them.", "The remaining notes are on the crystal's structure and ground state.", "The gap in r²SCAN+rVV10 is typically 20 to 30% too narrow, by our tests.", "With spin–orbit coupling a gap in r²SCAN+rVV10 is usually too narrow, so it needn't be nearer the real one than the gap without."], "values": {"gap_slope_with_pressure_meV_per_GPa": -55.6, "gap_slope_with_log_volume_eV": 2.11, "least_direct_gap_slope_with_log_volume_eV": 2.06, "hydrostatic_bulk_modulus_GPa": 37.9}, "structure": {"cell": {"a": 20.69, "b": 4.741, "c": 9.51, "beta": 103.29}, "sites": [["Ba", "4i", 0.1621, 0, 0.0928], ["Ba", "4i", 0.1635, 0, 0.5714], ["Ba", "4i", 0.4968, 0, 0.7406], ["Te", "4i", 0.3336, 0, 0.1673], ["Se", "2a", 0, 0, 0], ["Se", "4i", 0.3327, 0, 0.6639], ["S", "2c", 0, 0, 0.5]], "relaxed_in": "r²SCAN+rVV10", "starting_structure": "a calculated one from the Alexandria database"}, "ground_state": {"method": "r²SCAN+rVV10", "program": "dft", "energy_above_hull_meV_per_atom": 27, "band_gap_eV": 2.01, "band_gap_with_spin_orbit_eV": 1.82, "magnetic_order": "none"}, "notes_on_the_results": {"notes": ["With 2% less and more volume (steps of 0.02 in ln V), and the shape and atoms relaxed, the pressure changes by +0.79 and −0.72 GPa, which is a bulk modulus of 37.9 GPa. Each 1% of volume changes a by 0.34%, b by 0.33% and c by 0.33%, and the angles too.", "The r²SCAN+rVV10 gap changes by −43 meV when squeezed and by +41 meV when stretched, so dE/d ln V is 2.11 eV and dE/dP is −55.6 meV per GPa.", "The least direct gap changes by −42 meV when squeezed and by +40 meV when stretched, so its dE/d ln V is 2.06 eV and its dE/dP is −54.2 meV per GPa."]}, "run_times": {"this_property": ["r²SCAN+rVV10 relaxation in a fixed cell, 7 runs (12 atoms, 96 k-points): from 12 s (1 step) to 24 s (4 steps) on 16 vCPUs (AMD EPYC), summing to 2.1 min.", "r²SCAN+rVV10 single point with band energies, 3 runs (12 atoms, 24 k-points, bands at 26 k-points): 8 to 12 s each on 16 vCPUs (AMD EPYC), summing to 30 s.", "Together these used 42 vCPU-minutes."]}}